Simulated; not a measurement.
{"material": "Mg₃La on Ga₂AsP(001)", "family": "metallic compounds on III–V and II–VI semiconductors", "design": {"semiconductor": "Ga2AsP", "face": "(001)", "contact": "Mg3La"}, "name": "Mg₃La on Ga₂AsP(001)", "semiconductor": "Ga2AsP", "semiconductor_face": "(001)", "contact": "Mg3La", "contact_structure": "relaxed from COD 1539226", "contact_space_group": "Fm-3m", "spin": "none, so any magnetic order is left out", "terminating_element": null, "segregated_element": null, "method": "Periodic cells of alternating semiconductor and contact, each with two interfaces and its own orientation of the contact, which takes the strain. The learned potential PET-MAD chose each cell's endings and arrangement. Our DFT code then relaxed all but the semiconductor's middle in r²SCAN (with that build's own PAW datasets, at 480 eV). That build's own runs of the bulk crystals set its energies and levels against tables of the crystals' lattices, energies of formation and HSE06 band edges. Those tables and the comparison with measurements were made beforehand, with older builds of our DFT code. A barrier joins r²SCAN's Fermi level to the bulk's HSE06 band edges through the electrostatic potential in that middle, with spin–orbit coupling in the valence edge. It and the interface energy are means of the cell's two interfaces. The interface energy is against the bulk semiconductor and the strained contact, whose strain energy is the learned potential's, at the chemical potentials given, which are in the middle of any range that is left free, and against the pure element for any added atoms. That with no reservoir has each cell at the potentials that favour it least, of those that the two crystals allow with the difference between the two mixed elements held as given. A relaxation has settled once its forces are under 0.12 eV/Å and the next step promises under 0.03 eV, or once they are under 0.35 eV/Å and two steps have gained under 0.03 eV.", "check_against_measurements": {"summary": "This method failed its comparison with measurements on such contacts. Against 47 published barriers of cleanly laid contacts on III–V crystals, nearly all pure metals and two on an antimony-covered face, it was 0.30 eV off (root mean square), and 0.19 eV too low on average. The difference between two contacts on one crystal was 0.22 eV off, which is worse than the 0.17 eV of predicting none, though the difference between two semiconductors under one metal did beat that. These compounds, the ordered alloys and interface energies are unchecked. So these values are this method's, and aren't known to be a real contact's.", "properties": {}}, "notes": ["arsenic's chemical potential is against its layers as r²SCAN relaxed them, which lie much further apart than in grey arsenic", "every interface is clean and at 0 K; the search lets the outer 3 to 4 Å of each crystal mix, which for a reactive metal can take up most or all of the contact, as that may be only 11 Å thick", "the search is short and can miss the lowest arrangement, and the barriers have no image lowering or band bending", "the k-mesh is shifted to leave out the zone's centre, so states at a band's very edge aren't sampled; a negative barrier means that the Fermi level lies in the band, and its size is rough", "VASP supplied the band edges' small steps from the k-mesh to the true extrema, and the spin–orbit shift", "the two mixed elements' chemical potentials differ as the energies of formation of GaAs and GaP do, or as nearly as the contact allows", "Ga₂AsP is an ordered crystal, which stands for the alloy with equal parts"], "caution": "Some of these results are doubtful; see the notes after them.", "electron_barrier_eV": 0.63, "hole_barrier_eV": 1.17, "hse06_band_gap_eV": 1.81, "interface_energy_J_per_m2": null, "interface_energy_with_no_reservoir_J_per_m2": null, "values_are": "means over the cells", "cells_without_a_result": 0, "barrier_standard_error_eV": 0.2, "barrier_standard_error_is": "from these cells' scatter", "chemical_potentials_against_the_elements_eV": {"Ga": -0.44, "As": -0.44, "P": -0.59, "Mg": -0.1, "La": -0.31}, "cells": [{"contact_face": "(311)", "contact_strains_percent": [4.8, -5.2], "area_angstrom2": 46.3, "formula": "As17Ga27La8Mg17P15", "electron_barrier_eV": 1.0, "hole_barrier_eV": 0.81, "interface_energy_J_per_m2": null, "rough_electron_barriers_at_the_semiconductors_upper_and_lower_faces_from_the_field_in_its_middle_eV": [1.23, 0.76], "k_mesh": [6, 4, 1], "largest_force_eV_per_angstrom": 0.068, "relaxation_settled": true, "thickest_mixed_layer_angstrom": 6.2, "contact_atoms": 25, "contact_atoms_over_3.6_angstrom_from_the_semiconductors": 6, "structure_from_the_learned_potential": {"lattice_angstrom": [[3.93, 3.931, 0.0], [-7.861, 3.931, 0.0], [-6.706, 0.668, 42.104]], "species": ["Mg", "P", "La", "P", "Mg", "As", "La", "Mg", "P", "Mg", "La", "Ga", "Ga", "Ga", "As", "As", "As", "Ga", "Ga", "Ga", "P", "P", "P", "Ga", "Ga", "Ga", "As", "As", "As", "Ga", "Ga", "Ga", "P", "P", "P", "Ga", "Ga", "Ga", "As", "As", "As", "Ga", "Ga", "Ga", "P", "P", "P", "Ga", "Ga", "Ga", "As", "As", "As", "Ga", "Ga", "Ga", "P", "P", "P", "Ga", "La", "Ga", "Mg", "Ga", "As", "As", "Mg", "As", "La", "Mg", "Mg", "As", "La", "Mg", "Mg", "Mg", "Mg", "La", "Mg", "Mg", "Mg", "La", "Mg", "Mg"], "cartesian_positions_angstrom": [[-0.187, 5.189, -17.316], [-0.286, 2.626, -16.602], [-6.704, 3.869, -16.346], [-4.491, 5.659, -15.743], [-2.338, 3.856, -15.462], [-0.479, 6.003, -14.843], [1.37, 3.607, -14.302], [-4.921, 4.485, -13.559], [0.327, 0.644, -13.361], [-1.395, 2.521, -12.331], [-1.964, 5.827, -12.254], [0.608, 3.966, -11.259], [-3.714, 3.791, -11.212], [3.239, 3.912, -11.212], [-0.0, 1.949, -9.801], [-3.916, 5.872, -9.8], [-0.012, 5.822, -9.71], [-5.909, 5.858, -8.33], [-1.914, 2.002, -8.291], [-1.996, 5.902, -8.268], [-5.888, 3.933, -6.957], [1.968, 3.922, -6.996], [-1.976, 3.939, -6.948], [-3.93, 3.931, -5.61], [0.0, 0.0, -5.61], [0.0, 3.931, -5.61], [-3.93, 5.896, -4.171], [0.0, 1.965, -4.171], [0.0, 5.896, -4.171], [-5.896, 5.896, -2.731], [-1.965, 1.965, -2.731], [-1.965, 5.896, -2.731], [-5.896, 3.931, -1.39], [1.965, 3.931, -1.39], [-1.965, 3.931, -1.39], [-3.93, 3.931, -0.048], [0.0, 0.0, -0.048], [0.0, 3.931, -0.048], [-3.93, 5.896, 1.39], [0.0, 1.965, 1.39], [0.0, 5.896, 1.39], [-5.896, 5.896, 2.83], [-1.965, 1.965, 2.83], [-1.965, 5.896, 2.83], [-5.896, 3.931, 4.172], [1.965, 3.931, 4.172], [-1.965, 3.931, 4.172], [-3.93, 3.931, 5.513], [0.0, 0.0, 5.513], [0.0, 3.931, 5.513], [-3.995, 5.901, 6.924], [0.034, 1.974, 6.967], [0.015, 5.88, 6.966], [-2.04, 5.868, 8.3], [-1.903, 1.978, 8.402], [1.963, 1.984, 8.456], [-5.756, 3.882, 9.706], [2.044, 3.936, 9.824], [-2.026, 3.985, 9.791], [-3.715, 7.511, 10.965], [-0.026, 5.736, 10.981], [-3.727, 4.923, 11.39], [2.102, 3.149, 12.547], [0.08, 1.48, 12.781], [-1.81, 5.443, 13.314], [-1.991, 1.488, 14.224], [-3.993, 3.615, 13.814], [-5.872, 5.38, 14.766], [-0.317, 3.783, 15.17], [-3.295, 6.79, 14.911], [-1.195, 0.778, 16.92], [-6.239, 1.738, 17.176], [-5.187, 4.538, 17.462], [1.413, 3.242, 19.279], [-3.096, 6.109, 19.764], [-1.613, 3.597, 18.551], [3.541, 5.024, 19.747], [-3.526, 2.164, 20.946], [-5.61, 4.716, 21.065], [-0.006, 2.864, 22.197], [-2.225, 4.784, 22.383], [-4.256, 7.246, 22.872], [-2.566, 1.569, 23.968], [-4.832, 3.606, 23.902]]}, "structure_relaxed_in_r2scan": {"lattice_angstrom": [[3.93, 3.931, 0.0], [-7.861, 3.931, 0.0], [-6.743, 0.599, 42.033]], "species": ["Mg", "P", "La", "P", "Mg", "As", "La", "Mg", "P", "Mg", "La", "Ga", "Ga", "Ga", "As", "As", "As", "Ga", "Ga", "Ga", "P", "P", "P", "Ga", "Ga", "Ga", "As", "As", "As", "Ga", "Ga", "Ga", "P", "P", "P", "Ga", "Ga", "Ga", "As", "As", "As", "Ga", "Ga", "Ga", "P", "P", "P", "Ga", "Ga", "Ga", "As", "As", "As", "Ga", "Ga", "Ga", "P", "P", "P", "Ga", "La", "Ga", "Mg", "Ga", "As", "As", "Mg", "As", "La", "Mg", "Mg", "As", "La", "Mg", "Mg", "Mg", "Mg", "La", "Mg", "Mg", "Mg", "La", "Mg", "Mg"], "cartesian_positions_angstrom": [[-0.15, 5.239, -17.275], [-0.268, 2.631, -16.633], [-6.71, 3.877, -16.383], [-4.494, 5.657, -15.755], [-2.337, 3.855, -15.524], [-0.454, 6.0, -14.8], [1.365, 3.531, -14.327], [-4.888, 4.485, -13.568], [0.321, 0.606, -13.35], [-1.414, 2.523, -12.384], [-1.974, 5.85, -12.253], [0.617, 3.944, -11.261], [-3.663, 3.783, -11.194], [3.246, 3.944, -11.166], [-0.005, 1.979, -9.776], [-3.941, 5.87, -9.792], [-0.02, 5.81, -9.707], [-5.914, 5.854, -8.31], [-1.935, 2.007, -8.285], [-2.01, 5.905, -8.278], [-5.887, 3.928, -6.944], [1.969, 3.926, -6.982], [-1.982, 3.944, -6.939], [-3.93, 3.931, -5.61], [0.0, 0.0, -5.61], [0.0, 3.931, -5.61], [-3.93, 5.896, -4.171], [0.0, 1.965, -4.171], [0.0, 5.896, -4.171], [-5.896, 5.896, -2.731], [-1.965, 1.965, -2.731], [-1.965, 5.896, -2.731], [-5.896, 3.931, -1.39], [1.965, 3.931, -1.39], [-1.965, 3.931, -1.39], [-3.93, 3.931, -0.048], [0.0, 0.0, -0.048], [0.0, 3.931, -0.048], [-3.93, 5.896, 1.39], [0.0, 1.965, 1.39], [0.0, 5.896, 1.39], [-5.896, 5.896, 2.83], [-1.965, 1.965, 2.83], [-1.965, 5.896, 2.83], [-5.896, 3.931, 4.172], [1.965, 3.931, 4.172], [-1.965, 3.931, 4.172], [-3.93, 3.931, 5.513], [0.0, 0.0, 5.513], [0.0, 3.931, 5.513], [-3.999, 5.901, 6.924], [0.02, 1.971, 6.96], [0.008, 5.885, 6.955], [-2.041, 5.878, 8.309], [-1.915, 1.972, 8.401], [1.95, 1.976, 8.465], [-5.757, 3.89, 9.722], [2.02, 3.927, 9.822], [-2.022, 3.975, 9.782], [-3.747, 7.459, 10.957], [-0.033, 5.693, 10.986], [-3.712, 4.899, 11.377], [2.072, 3.12, 12.608], [-0.005, 1.505, 12.769], [-1.812, 5.414, 13.318], [-2.044, 1.458, 14.288], [-4.0, 3.636, 13.796], [-5.828, 5.392, 14.847], [-0.403, 3.751, 15.227], [-3.264, 6.796, 14.874], [-1.236, 0.607, 16.878], [-6.23, 1.596, 17.136], [-5.117, 4.409, 17.478], [1.618, 3.246, 19.407], [-3.106, 6.16, 19.679], [-1.279, 3.843, 18.83], [3.617, 5.12, 19.627], [-3.478, 2.309, 20.873], [-5.637, 4.7, 21.071], [0.005, 2.93, 22.164], [-2.18, 4.907, 22.308], [-4.332, 7.261, 22.761], [-2.619, 1.532, 23.899], [-4.851, 3.615, 23.87]]}}, {"contact_face": "(111)", "contact_strains_percent": [4.8, 0.8], "area_angstrom2": 77.2, "formula": "As25Ga45La14Mg30P24", "electron_barrier_eV": 0.6, "hole_barrier_eV": 1.21, "interface_energy_J_per_m2": null, "rough_electron_barriers_at_the_semiconductors_upper_and_lower_faces_from_the_field_in_its_middle_eV": [0.85, 0.34], "k_mesh": [6, 2, 1], "largest_force_eV_per_angstrom": 0.084, "relaxation_settled": true, "thickest_mixed_layer_angstrom": 5.5, "contact_atoms": 44, "contact_atoms_over_3.6_angstrom_from_the_semiconductors": 9, "structure_from_the_learned_potential": {"lattice_angstrom": [[3.93, 3.931, 0.0], [-11.791, 7.861, 0.0], [2.955, -2.895, 40.986]], "species": ["Mg", "Mg", "Mg", "P", "Ga", "P", "Mg", "Mg", "La", "Ga", "La", "Mg", "P", "Ga", "P", "Ga", "Ga", "La", "La", "Mg", "Mg", "Mg", "As", "As", "As", "As", "As", "Ga", "Ga", "Ga", "Ga", "Ga", "P", "P", "P", "P", "P", "Ga", "Ga", "Ga", "Ga", "Ga", "As", "As", "As", "As", "As", "Ga", "Ga", "Ga", "Ga", "Ga", "P", "P", "P", "P", "P", "Ga", "Ga", "Ga", "Ga", "Ga", "As", "As", "As", "As", "As", "Ga", "Ga", "Ga", "Ga", "Ga", "P", "P", "P", "P", "P", "Ga", "Ga", "Ga", "Ga", "Ga", "As", "As", "As", "As", "As", "Ga", "Ga", "Ga", "Ga", "Ga", "P", "P", "P", "P", "P", "Ga", "Ga", "La", "Ga", "Ga", "La", "As", "As", "La", "As", "La", "Mg", "Mg", "Mg", "Mg", "As", "As", "Mg", "Mg", "Ga", "Mg", "Mg", "Mg", "La", "La", "La", "Mg", "Mg", "Mg", "Mg", "Mg", "Mg", "Mg", "Mg", "Mg", "La", "La", "La", "Mg", "Mg", "Mg"], "cartesian_positions_angstrom": [[-7.646, 5.097, -17.094], [-9.272, 10.164, -16.29], [-2.725, 3.835, -15.736], [0.015, 4.382, -15.915], [-5.473, 4.689, -15.46], [-5.733, 9.612, -15.576], [-11.072, 7.556, -14.406], [-3.926, 6.98, -14.993], [-7.459, 7.484, -14.569], [1.904, 4.776, -14.352], [-0.943, 5.969, -13.428], [0.002, 2.668, -13.866], [-9.438, 9.556, -13.537], [-6.54, 4.722, -13.135], [-2.344, 3.402, -13.064], [-5.129, 9.257, -13.098], [-4.086, 5.42, -12.71], [2.006, 4.06, -11.288], [-9.641, 7.815, -11.073], [-5.895, 7.768, -10.905], [-2.096, 3.914, -10.59], [-5.971, 3.943, -10.583], [-0.155, 5.902, -9.98], [-3.95, 5.907, -9.882], [0.03, 2.029, -9.959], [-7.787, 5.831, -9.857], [-7.806, 9.851, -9.883], [-1.98, 1.928, -8.364], [-2.0, 5.881, -8.256], [1.993, 1.988, -8.338], [-5.89, 5.907, -8.246], [-5.845, 9.825, -8.289], [-9.825, 7.882, -6.984], [-5.888, 3.921, -6.942], [-5.887, 7.876, -6.947], [1.956, 3.93, -6.988], [-1.978, 3.884, -6.987], [-7.861, 7.862, -5.61], [-3.93, 3.931, -5.61], [-3.93, 7.862, -5.61], [0.0, 0.0, -5.61], [-0.0, 3.931, -5.61], [-7.861, 9.827, -4.171], [-3.93, 5.896, -4.171], [-7.861, 5.896, -4.171], [-0.0, 1.965, -4.171], [-0.0, 5.896, -4.171], [-9.826, 9.827, -2.731], [-5.896, 5.896, -2.731], [-5.896, 9.827, -2.731], [-1.965, 1.965, -2.731], [-1.965, 5.896, -2.731], [-9.826, 7.862, -1.39], [-5.896, 3.931, -1.39], [-5.896, 7.862, -1.39], [1.965, 3.931, -1.39], [-1.965, 3.931, -1.39], [-7.861, 7.862, -0.048], [-3.93, 3.931, -0.048], [-3.93, 7.862, -0.048], [0.0, 0.0, -0.048], [-0.0, 3.931, -0.048], [-7.861, 9.827, 1.39], [-3.93, 5.896, 1.39], [-7.861, 5.896, 1.39], [-0.0, 1.965, 1.39], [-0.0, 5.896, 1.39], [-9.826, 9.827, 2.83], [-5.896, 5.896, 2.83], [-5.896, 9.827, 2.83], [-1.965, 1.965, 2.83], [-1.965, 5.896, 2.83], [-9.826, 7.862, 4.172], [-5.896, 3.931, 4.172], [-5.896, 7.862, 4.172], [1.965, 3.931, 4.172], [-1.965, 3.931, 4.172], [-7.861, 7.862, 5.513], [-3.93, 3.931, 5.513], [-3.93, 7.862, 5.513], [0.0, 0.0, 5.513], [-0.0, 3.931, 5.513], [-7.791, 9.819, 6.942], [-3.941, 5.898, 6.934], [-7.835, 5.923, 7.049], [0.029, 1.969, 6.945], [-0.095, 5.878, 6.93], [-2.027, 1.964, 8.24], [-9.737, 9.785, 8.336], [-5.792, 5.925, 8.461], [-2.048, 5.931, 8.418], [-5.915, 9.919, 8.49], [2.064, 3.949, 9.598], [-2.107, 3.83, 9.676], [-5.864, 7.95, 9.944], [-2.117, 7.836, 9.803], [-9.801, 7.999, 9.9], [0.015, 3.441, 10.607], [-4.122, 3.63, 11.024], [-7.727, 6.15, 11.176], [0.002, 0.772, 11.106], [-4.884, 7.542, 12.141], [-9.268, 10.115, 12.204], [-0.247, 5.153, 12.4], [-4.664, 5.277, 12.851], [-1.653, 2.558, 13.014], [-8.469, 7.709, 13.837], [-2.276, 6.861, 13.977], [-5.051, 9.105, 14.504], [-10.555, 8.897, 15.175], [-6.259, 6.456, 14.814], [0.348, 4.388, 14.93], [2.878, 3.738, 15.063], [-3.436, 3.102, 15.4], [-7.677, 9.421, 16.058], [-1.299, 2.274, 16.527], [-3.011, 8.42, 16.713], [-4.165, 5.158, 16.723], [-8.826, 6.661, 17.129], [1.444, 3.251, 17.486], [-5.675, 7.518, 18.133], [-0.923, 5.933, 17.815], [-11.374, 8.2, 18.663], [-8.345, 9.098, 19.081], [-2.747, 8.29, 19.558], [-1.719, 2.721, 19.458], [-9.063, 6.284, 20.492], [-3.686, 5.042, 19.958], [1.378, 3.55, 20.661], [-5.751, 6.982, 21.345], [-0.908, 6.002, 21.094], [-11.226, 8.438, 21.994], [-3.225, 8.365, 22.946], [-1.664, 2.744, 22.725], [-8.01, 9.154, 22.318], [-9.37, 6.628, 24.172], [-3.829, 5.178, 23.123], [1.559, 3.474, 23.862]]}, "structure_relaxed_in_r2scan": {"lattice_angstrom": [[3.93, 3.931, 0.0], [-11.791, 7.861, 0.0], [3.098, -2.795, 41.056]], "species": ["Mg", "Mg", "Mg", "P", "Ga", "P", "Mg", "Mg", "La", "Ga", "La", "Mg", "P", "Ga", "P", "Ga", "Ga", "La", "La", "Mg", "Mg", "Mg", "As", "As", "As", "As", "As", "Ga", "Ga", "Ga", "Ga", "Ga", "P", "P", "P", "P", "P", "Ga", "Ga", "Ga", "Ga", "Ga", "As", "As", "As", "As", "As", "Ga", "Ga", "Ga", "Ga", "Ga", "P", "P", "P", "P", "P", "Ga", "Ga", "Ga", "Ga", "Ga", "As", "As", "As", "As", "As", "Ga", "Ga", "Ga", "Ga", "Ga", "P", "P", "P", "P", "P", "Ga", "Ga", "Ga", "Ga", "Ga", "As", "As", "As", "As", "As", "Ga", "Ga", "Ga", "Ga", "Ga", "P", "P", "P", "P", "P", "Ga", "Ga", "La", "Ga", "Ga", "La", "As", "As", "La", "As", "La", "Mg", "Mg", "Mg", "Mg", "As", "As", "Mg", "Mg", "Ga", "Mg", "Mg", "Mg", "La", "La", "La", "Mg", "Mg", "Mg", "Mg", "Mg", "Mg", "Mg", "Mg", "Mg", "La", "La", "La", "Mg", "Mg", "Mg"], "cartesian_positions_angstrom": [[-7.571, 5.032, -17.121], [-9.231, 9.844, -16.388], [-2.598, 3.607, -15.885], [0.084, 4.942, -15.805], [-5.365, 4.696, -15.391], [-5.628, 9.37, -15.55], [-11.064, 7.441, -14.56], [-3.956, 7.083, -14.982], [-7.487, 7.369, -14.588], [2.124, 4.914, -14.355], [-0.796, 5.999, -13.282], [0.248, 2.786, -14.383], [-9.415, 9.446, -13.61], [-6.396, 4.76, -13.072], [-1.934, 3.17, -13.068], [-5.028, 9.168, -12.944], [-4.091, 6.041, -12.445], [1.974, 3.986, -11.373], [-9.699, 7.804, -11.163], [-6.054, 7.778, -10.823], [-2.284, 3.9, -10.68], [-6.026, 3.931, -10.545], [-0.192, 5.848, -10.007], [-3.983, 5.888, -9.775], [0.026, 1.982, -9.93], [-7.818, 5.839, -9.815], [-7.836, 9.818, -9.865], [-1.964, 1.929, -8.381], [-1.972, 5.877, -8.251], [1.95, 1.963, -8.324], [-5.939, 5.931, -8.211], [-5.876, 9.844, -8.279], [-9.825, 7.877, -6.95], [-5.893, 3.928, -6.93], [-5.899, 7.898, -6.92], [1.955, 3.93, -6.985], [-1.978, 3.883, -6.973], [-7.861, 7.862, -5.61], [-3.93, 3.931, -5.61], [-3.93, 7.862, -5.61], [0.0, 0.0, -5.61], [0.0, 3.931, -5.61], [-7.861, 9.827, -4.171], [-3.93, 5.896, -4.171], [-7.861, 5.896, -4.171], [0.0, 1.965, -4.171], [0.0, 5.896, -4.171], [-9.826, 9.827, -2.731], [-5.896, 5.896, -2.731], [-5.896, 9.827, -2.731], [-1.965, 1.965, -2.731], [-1.965, 5.896, -2.731], [-9.826, 7.862, -1.39], [-5.896, 3.931, -1.39], [-5.896, 7.862, -1.39], [1.965, 3.931, -1.39], [-1.965, 3.931, -1.39], [-7.861, 7.862, -0.048], [-3.93, 3.931, -0.048], [-3.93, 7.862, -0.048], [0.0, 0.0, -0.048], [0.0, 3.931, -0.048], [-7.861, 9.827, 1.39], [-3.93, 5.896, 1.39], [-7.861, 5.896, 1.39], [0.0, 1.965, 1.39], [0.0, 5.896, 1.39], [-9.826, 9.827, 2.83], [-5.896, 5.896, 2.83], [-5.896, 9.827, 2.83], [-1.965, 1.965, 2.83], [-1.965, 5.896, 2.83], [-9.826, 7.862, 4.172], [-5.896, 3.931, 4.172], [-5.896, 7.862, 4.172], [1.965, 3.931, 4.172], [-1.965, 3.931, 4.172], [-7.861, 7.862, 5.513], [-3.93, 3.931, 5.513], [-3.93, 7.862, 5.513], [0.0, 0.0, 5.513], [0.0, 3.931, 5.513], [-7.785, 9.822, 6.93], [-3.93, 5.901, 6.92], [-7.835, 5.923, 7.033], [0.02, 1.969, 6.931], [-0.096, 5.884, 6.916], [-2.036, 1.972, 8.244], [-9.743, 9.783, 8.32], [-5.78, 5.921, 8.462], [-2.04, 5.957, 8.424], [-5.91, 9.9, 8.499], [2.049, 3.945, 9.559], [-2.104, 3.859, 9.647], [-5.831, 7.938, 9.921], [-2.104, 7.862, 9.795], [-9.79, 7.998, 9.867], [0.007, 3.442, 10.579], [-4.12, 3.642, 11.074], [-7.744, 6.21, 11.23], [-0.008, 0.743, 11.041], [-4.807, 7.531, 12.154], [-9.304, 10.17, 12.282], [-0.21, 5.121, 12.394], [-4.863, 5.268, 12.896], [-1.628, 2.526, 13.02], [-8.604, 7.664, 13.835], [-2.333, 6.75, 13.991], [-5.107, 9.061, 14.546], [-10.602, 8.964, 15.135], [-6.374, 6.469, 14.879], [0.358, 4.355, 14.938], [2.892, 3.71, 15.186], [-3.436, 3.103, 15.356], [-7.773, 9.33, 16.185], [-1.32, 2.293, 16.535], [-3.058, 8.374, 16.688], [-4.164, 5.144, 16.752], [-8.851, 6.586, 17.186], [1.42, 3.315, 17.524], [-5.768, 7.45, 18.214], [-0.926, 5.948, 17.796], [-11.338, 8.244, 18.613], [-8.326, 9.159, 19.338], [-2.794, 8.25, 19.518], [-1.751, 2.722, 19.477], [-9.171, 6.248, 20.61], [-3.715, 5.085, 20.13], [1.396, 3.561, 20.656], [-5.793, 7.114, 21.495], [-0.79, 5.982, 21.107], [-11.343, 8.306, 21.876], [-2.961, 8.233, 22.898], [-1.517, 2.857, 22.767], [-8.267, 9.098, 22.606], [-9.326, 6.23, 24.07], [-3.713, 5.182, 23.299], [1.59, 3.698, 23.905]]}}, {"contact_face": "(100)", "contact_strains_percent": [4.8, 4.8], "area_angstrom2": 61.8, "formula": "As20Ga36La13Mg26P20", "electron_barrier_eV": 0.3, "hole_barrier_eV": 1.5, "interface_energy_J_per_m2": null, "k_mesh": [4, 4, 1], "largest_force_eV_per_angstrom": 0.089, "relaxation_settled": true, "thickest_mixed_layer_angstrom": 1.6, "contact_atoms": 39, "contact_atoms_over_3.6_angstrom_from_the_semiconductors": 20, "structure_from_the_learned_potential": {"lattice_angstrom": [[7.861, 0.0, 0.0], [-0.0, 7.861, 0.0], [-0.11, -3.528, 43.773]], "species": ["Mg", "Mg", "Mg", "Mg", "Mg", "La", "Mg", "La", "P", "P", "P", "P", "La", "La", "Ga", "Ga", "Ga", "Ga", "As", "As", "As", "As", "Ga", "Ga", "Ga", "Ga", "P", "P", "P", "P", "Ga", "Ga", "Ga", "Ga", "As", "As", "As", "As", "Ga", "Ga", "Ga", "Ga", "P", "P", "P", "P", "Ga", "Ga", "Ga", "Ga", "As", "As", "As", "As", "Ga", "Ga", "Ga", "Ga", "P", "P", "P", "P", "Ga", "Ga", "Ga", "Ga", "As", "As", "As", "As", "Ga", "Ga", "Ga", "Ga", "P", "P", "P", "P", "Ga", "Ga", "Ga", "Ga", "La", "La", "As", "As", "As", "As", "Mg", "La", "Mg", "Mg", "Mg", "Mg", "Mg", "La", "La", "Mg", "Mg", "Mg", "Mg", "Mg", "Mg", "La", "La", "Mg", "Mg", "Mg", "Mg", "Mg", "Mg", "La", "La", "Mg", "Mg"], "cartesian_positions_angstrom": [[7.588, 7.231, -16.646], [4.094, 7.193, -16.596], [7.473, 3.743, -16.57], [4.219, 3.796, -16.508], [1.858, 5.272, -15.263], [1.932, 1.594, -15.14], [5.865, 1.592, -14.6], [5.892, 5.704, -13.896], [3.686, 3.768, -13.557], [0.215, 3.754, -13.551], [3.84, 7.863, -13.429], [0.077, 7.854, -13.428], [1.97, 5.905, -12.136], [1.966, 1.918, -11.915], [4.645, 3.884, -11.305], [7.139, 3.89, -11.298], [7.12, 7.85, -11.188], [4.673, 7.848, -11.19], [7.829, 5.861, -9.825], [3.966, 5.855, -9.825], [7.761, 1.976, -9.768], [4.032, 1.972, -9.769], [1.965, 5.889, -8.329], [1.965, 1.979, -8.341], [5.896, 5.881, -8.304], [5.896, 1.971, -8.198], [5.895, -0.026, -6.958], [5.895, 3.947, -6.943], [1.965, 7.867, -7.004], [1.965, 3.93, -6.988], [0.0, 0.0, -5.61], [7.861, 3.931, -5.61], [3.93, 7.862, -5.61], [3.93, 3.931, -5.61], [0.0, 1.965, -4.171], [-0.0, 5.896, -4.171], [3.93, 1.965, -4.171], [3.93, 5.896, -4.171], [5.896, 1.965, -2.731], [5.896, 5.896, -2.731], [1.965, 1.965, -2.731], [1.965, 5.896, -2.731], [5.896, 0.0, -1.39], [5.896, 3.931, -1.39], [1.965, 7.862, -1.39], [1.965, 3.931, -1.39], [0.0, 0.0, -0.048], [7.861, 3.931, -0.048], [3.93, 7.862, -0.048], [3.93, 3.931, -0.048], [0.0, 1.965, 1.39], [-0.0, 5.896, 1.39], [3.93, 1.965, 1.39], [3.93, 5.896, 1.39], [5.896, 1.965, 2.83], [5.896, 5.896, 2.83], [1.965, 1.965, 2.83], [1.965, 5.896, 2.83], [5.896, 0.0, 4.172], [5.896, 3.931, 4.172], [1.965, 7.862, 4.172], [1.965, 3.931, 4.172], [0.0, 0.0, 5.513], [7.861, 3.931, 5.513], [3.93, 7.862, 5.513], [3.93, 3.931, 5.513], [0.019, 1.964, 6.949], [0.008, 5.895, 6.988], [3.911, 1.965, 6.945], [3.926, 5.896, 6.982], [5.893, 1.968, 8.308], [5.895, 5.896, 8.404], [1.968, 1.966, 8.395], [1.971, 5.894, 8.437], [5.893, 3.87, 9.758], [5.89, 0.062, 9.756], [1.973, 0.02, 9.825], [1.975, 3.907, 9.827], [-0.002, 0.748, 11.043], [7.856, 3.186, 11.049], [3.938, 3.188, 11.074], [3.934, 0.74, 11.074], [5.904, 5.899, 11.889], [1.945, 5.885, 12.254], [7.837, 7.806, 13.384], [7.822, 3.981, 13.398], [3.912, 7.768, 13.43], [3.909, 4.0, 13.436], [1.879, 1.95, 14.267], [5.846, 1.946, 14.388], [5.56, 5.844, 15.021], [0.142, 7.541, 16.18], [0.14, 4.181, 16.202], [3.494, 7.692, 16.287], [3.49, 4.035, 16.304], [1.705, 1.927, 18.166], [5.76, 5.871, 18.238], [1.788, 5.864, 18.299], [5.731, 1.93, 18.084], [3.729, 3.872, 19.943], [7.69, 7.838, 20.013], [3.731, 7.853, 19.949], [7.692, 3.888, 20.007], [5.7, 1.937, 21.7], [1.794, 5.862, 21.752], [5.706, 5.856, 21.766], [1.788, 1.93, 21.753], [7.653, 3.914, 23.533], [3.779, 7.809, 23.508], [7.648, 7.806, 23.52], [3.776, 3.911, 23.525], [1.801, 1.908, 25.293], [5.687, 5.879, 25.4], [1.782, 5.841, 25.241], [5.716, 1.943, 25.163]]}, "structure_relaxed_in_r2scan": {"lattice_angstrom": [[7.861, 0.0, 0.0], [0.0, 7.861, 0.0], [-0.156, -3.407, 43.894]], "species": ["Mg", "Mg", "Mg", "Mg", "Mg", "La", "Mg", "La", "P", "P", "P", "P", "La", "La", "Ga", "Ga", "Ga", "Ga", "As", "As", "As", "As", "Ga", "Ga", "Ga", "Ga", "P", "P", "P", "P", "Ga", "Ga", "Ga", "Ga", "As", "As", "As", "As", "Ga", "Ga", "Ga", "Ga", "P", "P", "P", "P", "Ga", "Ga", "Ga", "Ga", "As", "As", "As", "As", "Ga", "Ga", "Ga", "Ga", "P", "P", "P", "P", "Ga", "Ga", "Ga", "Ga", "As", "As", "As", "As", "Ga", "Ga", "Ga", "Ga", "P", "P", "P", "P", "Ga", "Ga", "Ga", "Ga", "La", "La", "As", "As", "As", "As", "Mg", "La", "Mg", "Mg", "Mg", "Mg", "Mg", "La", "La", "Mg", "Mg", "Mg", "Mg", "Mg", "Mg", "La", "La", "Mg", "Mg", "Mg", "Mg", "Mg", "Mg", "La", "La", "Mg", "Mg"], "cartesian_positions_angstrom": [[7.738, 7.175, -16.818], [3.972, 7.147, -16.802], [7.498, 3.604, -16.714], [4.215, 3.632, -16.697], [1.912, 5.088, -15.363], [1.933, 1.502, -15.126], [5.863, 1.521, -14.714], [5.891, 5.731, -14.29], [3.734, 3.791, -13.558], [0.184, 3.79, -13.556], [3.9, 7.894, -13.372], [0.016, 7.892, -13.36], [1.964, 5.96, -12.301], [1.961, 1.953, -11.939], [4.66, 3.921, -11.322], [7.128, 3.927, -11.315], [7.111, 7.893, -11.129], [4.669, 7.893, -11.136], [7.845, 5.875, -9.827], [3.942, 5.872, -9.831], [7.807, 2.022, -9.731], [3.979, 2.021, -9.733], [1.965, 5.9, -8.346], [1.963, 1.994, -8.284], [5.892, 5.874, -8.33], [5.893, 1.98, -8.229], [5.895, -0.023, -6.96], [5.895, 3.949, -6.932], [1.965, 7.863, -6.966], [1.965, 3.957, -6.949], [0.0, 0.0, -5.61], [7.861, 3.931, -5.61], [3.93, 7.862, -5.61], [3.93, 3.931, -5.61], [0.0, 1.965, -4.171], [0.0, 5.896, -4.171], [3.93, 1.965, -4.171], [3.93, 5.896, -4.171], [5.896, 1.965, -2.731], [5.896, 5.896, -2.731], [1.965, 1.965, -2.731], [1.965, 5.896, -2.731], [5.896, 0.0, -1.39], [5.896, 3.931, -1.39], [1.965, 7.862, -1.39], [1.965, 3.931, -1.39], [0.0, 0.0, -0.048], [7.861, 3.931, -0.048], [3.93, 7.862, -0.048], [3.93, 3.931, -0.048], [0.0, 1.965, 1.39], [0.0, 5.896, 1.39], [3.93, 1.965, 1.39], [3.93, 5.896, 1.39], [5.896, 1.965, 2.83], [5.896, 5.896, 2.83], [1.965, 1.965, 2.83], [1.965, 5.896, 2.83], [5.896, 0.0, 4.172], [5.896, 3.931, 4.172], [1.965, 7.862, 4.172], [1.965, 3.931, 4.172], [0.0, 0.0, 5.513], [7.861, 3.931, 5.513], [3.93, 7.862, 5.513], [3.93, 3.931, 5.513], [0.021, 1.965, 6.945], [0.018, 5.895, 6.972], [3.932, 1.965, 6.937], [3.928, 5.895, 6.963], [5.904, 1.964, 8.347], [5.899, 5.894, 8.395], [1.985, 1.964, 8.391], [1.982, 5.893, 8.439], [5.907, 3.898, 9.754], [5.905, 0.028, 9.752], [1.999, 0.015, 9.796], [1.999, 3.91, 9.8], [0.026, 0.743, 11.02], [7.885, 3.179, 11.026], [3.96, 3.187, 11.078], [3.955, 0.734, 11.078], [5.963, 5.897, 12.004], [1.986, 5.887, 12.288], [7.9, 7.837, 13.355], [7.892, 3.947, 13.36], [3.94, 7.773, 13.432], [3.937, 3.996, 13.437], [1.872, 1.947, 14.336], [5.872, 1.951, 14.458], [5.445, 5.846, 15.095], [0.121, 7.496, 16.162], [0.135, 4.232, 16.174], [3.418, 7.67, 16.292], [3.405, 4.058, 16.304], [1.631, 1.924, 18.1], [5.708, 5.858, 18.198], [1.752, 5.873, 18.28], [5.704, 1.941, 18.098], [3.664, 3.853, 19.927], [7.653, 7.827, 19.998], [3.693, 7.884, 19.921], [7.683, 3.908, 20.005], [5.677, 1.953, 21.679], [1.794, 5.891, 21.762], [5.664, 5.852, 21.77], [1.749, 1.916, 21.762], [7.651, 3.925, 23.558], [3.798, 7.802, 23.577], [7.586, 7.783, 23.559], [3.731, 3.907, 23.574], [1.754, 1.853, 25.328], [5.68, 5.831, 25.476], [1.766, 5.867, 25.324], [5.706, 1.992, 25.231]]}}], "notes_on_the_results": {"why_null": "Values of interface_energy_J_per_m2 and interface_energy_with_no_reservoir_J_per_m2 that aren't known to be sound are left out.", "notes": ["in cells 1, 2 and 3 the two interfaces together are rich in the semiconductor's anions, as the search could choose among a face's endings and add atoms; a real contact with fewer to draw on could have another barrier", "in all of its cells the two crystals have mixed, so the interface isn't abrupt: the barrier there is that of the mixed layer found, and not of the contact's own crystal and face, and the interface energy includes the heat of that reaction, as far as this thin cell and short search let it go", "the search could add or remove atoms at the chemical potentials given, as if from a reservoir", "along (001) this ordered alloy is a stack of pure planes, and the search tried only three of each face's four endings, so which parent compound's layer meets the contact, and a surplus of up to a plane, may come from that limit or from only a slight preference"]}, "run_times": ["structure search with the learned potential PET-MAD, 3 runs (84 to 138 atoms): 245 to 656 s each on 16 vCPUs (AMD EPYC, Intel Xeon).", "r²SCAN relaxation of a contact's cell in our DFT code, 3 runs (84 to 138 atoms): 103 to 456 s each on 16 vCPUs (AMD EPYC, Intel Xeon).", "r²SCAN single point of a contact's cell in our DFT code, 2 runs (84 to 115 atoms): 85 to 325 s each on 16 vCPUs (AMD EPYC, Intel Xeon).", "r²SCAN single point of the bulk semiconductor in our DFT code (4 atoms): 4 s on 16 vCPUs (AMD EPYC).", "r²SCAN single points of the bulk references in our DFT code, 7 runs (1 to 4 atoms): 4 to 11 s each on 8 vCPUs (AMD EPYC, Intel Xeon).", "r²SCAN single point of a contact's cell in our DFT code (138 atoms): 161 s on 32 vCPUs (Intel Xeon)."]}